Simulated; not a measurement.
{"material": "amorphous SiO₂/largely crystalline HfO₂ with an oxide layer of 75% Eu and 25% Pr", "family": "dipole layers between amorphous silica and largely crystalline hafnia", "design": {"dopant": "Eu", "codopant": "Pr", "share": 25}, "added_cations_1e14_per_cm2": {"Eu": 5.44, "Pr": 1.81}, "method": "Learned potentials made this structure. NEP89 quenched the two films, and PET-MAD relaxed them, and then, with every mass set to 25 u, melted the middle of the stack at 5000 K, held it at 3200 K for 4.5 ps, cooled it to 1400 K in 9 ps and then to 100 K, and relaxed it. r²SCAN in VASP at 420 eV (PAW, Γ point, dipole correction) then relaxed it for up to 12 steps, towards 0.12 eV/Å. Atoms tagged 0 stayed where the potentials put them, and those tagged 2 moved as one body. A threshold shift is the vacuum step of a blank, which is the same stack with a layer of HfO₂, less this stack's. The learned potential is poor for open 4f shells, so it melted Y in place of Eu, and only the DFT relaxation tells the two apart. There Eu is trivalent, with its 4f electrons held in the core, so their levels are left out of the gap. The learned potential is poor for open 4f shells, so it melted La in place of Pr, and only the DFT relaxation tells the two apart. There Pr is trivalent, with its 4f electrons held in the core, so their levels are left out of the gap. Our DFT code has no PAW file of Eu, Gd or Yb with 4f in the core, so VASP calculated these cells. The undoped ones are our DFT code's.", "check_against_measurements": "This method missed its check: for six elements, differences between mean shifts were 0.32 V off, where 0.25 was allowed and predicting no change gives 0.44. That supports a large change's direction, and not its size. The other quantities are unchecked. No measured shift was compared for Eu. No measured shift was compared for Pr.", "limits": "There is no silicon channel, gate metal or fixed charge, and the layer was put at the interface by hand. The potentials have no explicit long-range electrostatics. PET-MAD's energies favour large dipoles more than r²SCAN's do, so it probably exaggerates differences between layers. The slab's free faces can set its gap. The melt's height is fixed by an assumed volume for each oxide, which the added thickness mostly repeats.", "note": "This is one small glass. Its step scatters from glass to glass by 0.6 to 1.2 V, depending on the layer, so only the mean of many is a prediction. A state's shares are of its weight inside VASP's PAW spheres, and another division would give other shares.", "caution": "Some of these results are doubtful; see the notes after them.", "zero_of_the_shifts": "The blank only adds HfO₂ to HfO₂, which should shift nothing, yet its vacuum step lies 0.26 ± 0.05 V from that of the stack with no layer, for an unknown cause. So the zero of these shifts is unsure by about that much, and those from the blank were mostly more negative than the measured ones.", "threshold_shift_of_all_cells_V": {"mean": -0.383, "standard_error": 0.066, "cells": 128, "mean_from_the_stack_with_no_layer": -0.118}, "r2SCAN": {"vacuum_step_hafnia_less_silica_eV": -1.252, "slab_gap_eV": 3.954, "highest_filled_state_shares": {"Si": 0.0, "O": 0.82, "Hf": 0.01, "Eu": 0.13, "Pr": 0.03}, "lowest_empty_state_shares": {"Si": 0.0, "O": 0.14, "Hf": 0.86, "Eu": 0.0, "Pr": 0.0}, "threshold_shift_V": -0.601, "largest_force_left_eV_per_angstrom": 0.366, "dopants": {"Eu": {"effective_coordination_number": 5.77, "oxygen_bond_angstrom": 2.346, "share_of_its_oxygens_on_Si": 0.26, "share_of_its_oxygens_on_Hf": 0.7}, "Pr": {"effective_coordination_number": 5.13, "oxygen_bond_angstrom": 2.426, "share_of_its_oxygens_on_Si": 0.3, "share_of_its_oxygens_on_Hf": 0.5}}, "Si_O_Si_bridges": 43, "oxygens_on_one_Si": 10, "O_O_bonds": 0}, "structure_from_the_learned_potentials": {"cell_angstrom": [10.5, 10.5, 29.0], "elements": "Si Si Si O O O O O Si O O O O O O O O O Si O Si O O O Si O O O O O Si O Si O O Si Si O Si Si Si O O O Si O O O Si O O Si O Si Si O O O O O O O O Si O O O Si Si O Si Si Hf O O Hf Hf O Hf O O O O O O Hf O Hf O Hf Hf O O Hf Hf O O O O Hf O O Hf O O O O Hf Hf Hf O Hf O O O O O Hf O O O O O Hf O Hf Hf O Hf O O O Hf O Hf O O O O O Hf O O O O O O Eu O O Pr Eu O Eu Eu O Eu O O Pr O Eu O O", "tags": "10100011001001011011010010101011010110001111011001101101000110010101100012212221222112122222121212221112112111221111212111212122111122222121112111111111111111111111", "positions_angstrom": [[4.926, 8.748, 10.988], [5.356, 6.507, 5.687], [5.218, 2.543, 8.84], [4.18, 5.397, 5.526], [1.628, 4.806, 5.454], [1.114, 8.47, 7.621], [9.003, 2.465, 14.257], [5.874, 6.442, 14.338], [8.049, 5.33, 5.899], [6.78, 2.412, 8.351], [9.574, 0.719, 12.21], [6.089, 2.103, 5.835], [2.906, 4.525, 7.75], [1.503, 3.741, 15.0], [0.042, 10.028, 5.822], [9.112, 3.346, 11.541], [5.322, 7.665, 12.095], [6.75, 5.894, 5.093], [3.582, 5.336, 8.916], [5.514, 10.182, 11.424], [1.043, 8.726, 6.029], [5.492, 8.147, 9.584], [2.514, 9.02, 5.469], [9.442, 9.755, 8.155], [0.146, 1.788, 9.318], [4.476, 9.098, 7.373], [3.326, 8.96, 10.808], [7.927, 3.803, 6.407], [1.273, 1.843, 13.052], [8.487, 1.21, 6.604], [10.029, 4.256, 10.548], [1.057, 1.028, 10.456], [0.017, 8.71, 8.779], [6.535, 8.962, 14.165], [3.513, 2.834, 5.813], [0.737, 0.727, 12.026], [8.644, 1.807, 11.35], [0.571, 7.324, 5.368], [4.574, 1.642, 6.186], [4.758, 7.742, 8.207], [8.641, 3.682, 15.314], [9.085, 1.493, 9.797], [5.029, 2.002, 10.34], [6.618, 0.807, 15.728], [0.358, 5.767, 5.807], [0.456, 3.346, 9.561], [0.797, 8.897, 10.168], [5.62, 6.753, 7.269], [9.351, 6.058, 8.333], [2.898, 5.409, 10.349], [9.031, 5.03, 9.536], [4.083, 9.208, 5.792], [4.864, 4.19, 9.002], [2.066, 5.548, 11.74], [9.804, 0.37, 7.026], [9.609, 7.429, 9.102], [4.896, 7.964, 5.068], [0.142, 5.61, 7.428], [4.504, 1.344, 7.791], [4.608, 1.757, 12.963], [2.812, 4.648, 12.828], [0.369, 1.413, 7.731], [4.37, 0.25, 5.368], [5.38, 7.871, 13.725], [9.456, 5.36, 5.072], [1.365, 9.757, 12.459], [3.315, 7.041, 8.373], [1.863, 8.621, 11.345], [5.503, 1.279, 11.703], [8.207, 6.273, 7.219], [3.06, 4.377, 6.127], [7.349, 2.369, 6.815], [3.193, 3.001, 14.02], [9.972, 5.192, 23.876], [6.475, 7.999, 23.932], [6.696, 7.523, 18.602], [1.225, 9.15, 23.501], [9.974, 10.442, 23.877], [8.223, 3.9, 23.505], [6.614, 7.448, 16.689], [1.224, 7.68, 22.11], [1.222, 5.156, 21.918], [2.972, 5.192, 23.872], [2.548, 1.409, 15.344], [7.147, 3.846, 15.861], [2.974, 1.316, 22.402], [10.128, 3.734, 20.067], [8.226, 9.149, 23.505], [6.471, 2.75, 23.932], [6.473, 1.313, 22.407], [1.223, 3.9, 23.5], [8.221, 2.429, 22.119], [5.096, 4.131, 18.094], [2.974, 6.566, 22.402], [8.4, 4.926, 19.857], [4.732, 10.406, 21.919], [2.877, 6.227, 16.467], [2.975, 8.002, 23.927], [4.729, 5.156, 21.92], [4.724, 3.9, 23.502], [8.327, 6.152, 18.276], [3.046, 3.856, 19.682], [2.757, 7.715, 18.104], [8.224, 7.679, 22.116], [9.716, 3.051, 16.488], [1.191, 1.274, 18.199], [8.223, 5.153, 21.922], [9.965, 7.456, 18.47], [9.948, 2.404, 18.5], [1.328, 4.903, 19.799], [4.726, 7.68, 22.114], [9.971, 1.314, 22.405], [4.688, 6.842, 18.411], [4.186, 3.559, 15.599], [3.974, 8.494, 14.229], [8.484, 8.627, 19.149], [8.223, 10.404, 21.922], [8.027, 10.499, 19.716], [6.473, 5.19, 23.879], [9.96, 0.888, 20.194], [2.714, 9.016, 16.666], [0.851, 8.842, 18.795], [1.222, 10.405, 21.918], [0.466, 1.993, 15.006], [9.977, 8.002, 23.928], [4.676, 0.184, 19.703], [4.727, 9.15, 23.503], [1.221, 2.429, 22.111], [1.427, 0.004, 19.714], [8.412, 0.979, 18.077], [9.262, 8.595, 14.18], [1.183, 6.325, 18.343], [6.475, 6.564, 22.406], [4.724, 2.431, 22.113], [9.973, 6.565, 22.404], [6.474, 10.44, 23.881], [2.975, 10.443, 23.871], [1.08, 3.837, 17.98], [2.972, 2.752, 23.926], [10.149, 7.337, 16.455], [4.555, 5.212, 19.733], [2.987, 1.194, 20.32], [9.974, 2.752, 23.929], [6.154, 9.371, 19.204], [8.009, 3.371, 18.769], [6.517, 6.054, 20.196], [9.994, 6.317, 20.276], [4.96, 5.58, 16.214], [3.246, 9.293, 19.425], [7.147, 1.551, 11.906], [0.946, 8.815, 14.981], [8.076, 7.079, 15.072], [1.88, 7.172, 12.084], [0.806, 5.286, 16.303], [3.056, 2.739, 17.628], [9.267, 5.143, 14.977], [6.589, 2.332, 17.365], [10.256, 0.2, 15.359], [0.511, 5.144, 11.446], [4.537, 10.306, 15.575], [2.917, 6.365, 20.266], [8.17, 0.061, 14.355], [6.456, 1.192, 20.281], [4.621, 1.158, 17.915]]}, "structure_after_r2SCAN": {"cell_angstrom": [10.5, 10.5, 29.0], "elements": "Si Si Si O O O O O Si O O O O O O O O O Si O Si O O O Si O O O O O Si O Si O O Si Si O Si Si Si O O O Si O O O Si O O Si O Si Si O O O O O O O O Si O O O Si Si O Si Si Hf O O Hf Hf O Hf O O O O O O Hf O Hf O Hf Hf O O Hf Hf O O O O Hf O O Hf O O O O Hf Hf Hf O Hf O O O O O Hf O O O O O Hf O Hf Hf O Hf O O O Hf O Hf O O O O O Hf O O O O O O Eu O O Pr Eu O Eu Eu O Eu O O Pr O Eu O O", "tags": "10100011001001011011010010101011010110001111011001101101000110010101100012212221222112122222121212221112112111221111212111212122111122222121112111111111111111111111", "positions_angstrom": [[4.944, 8.779, 10.933], [5.356, 6.507, 5.687], [5.22, 2.56, 8.824], [4.18, 5.397, 5.526], [1.628, 4.806, 5.454], [1.114, 8.47, 7.621], [9.13, 2.48, 14.181], [5.997, 6.508, 14.22], [8.049, 5.33, 5.899], [6.78, 2.412, 8.351], [9.645, 0.74, 12.144], [6.089, 2.103, 5.835], [2.906, 4.525, 7.75], [1.815, 3.528, 15.335], [0.042, 10.028, 5.822], [9.157, 3.366, 11.519], [5.308, 7.696, 12.04], [6.75, 5.894, 5.093], [3.596, 5.332, 8.918], [5.555, 10.212, 11.316], [1.043, 8.726, 6.029], [5.519, 8.157, 9.55], [2.514, 9.02, 5.469], [9.442, 9.755, 8.155], [0.196, 1.828, 9.299], [4.476, 9.098, 7.373], [3.343, 8.996, 10.749], [7.927, 3.803, 6.407], [1.292, 1.939, 13.003], [8.487, 1.21, 6.604], [10.061, 4.287, 10.529], [1.131, 1.072, 10.419], [0.017, 8.71, 8.779], [6.483, 9.094, 14.045], [3.513, 2.834, 5.813], [0.803, 0.788, 11.992], [8.699, 1.828, 11.309], [0.571, 7.324, 5.368], [4.574, 1.642, 6.186], [4.758, 7.742, 8.207], [8.782, 3.728, 15.207], [9.135, 1.532, 9.756], [5.047, 2.055, 10.333], [6.721, 0.831, 15.682], [0.358, 5.767, 5.807], [0.494, 3.391, 9.53], [0.799, 8.901, 10.17], [5.62, 6.753, 7.269], [9.351, 6.058, 8.333], [2.965, 5.391, 10.381], [9.025, 5.032, 9.532], [4.083, 9.208, 5.792], [4.888, 4.207, 8.952], [2.099, 5.559, 11.755], [9.804, 0.37, 7.026], [9.615, 7.428, 9.096], [4.896, 7.964, 5.068], [0.142, 5.61, 7.428], [4.504, 1.344, 7.791], [4.708, 1.764, 12.924], [2.744, 4.632, 12.898], [0.369, 1.413, 7.731], [4.37, 0.25, 5.368], [5.405, 7.918, 13.659], [9.456, 5.36, 5.072], [1.438, 9.818, 12.428], [3.315, 7.041, 8.373], [1.893, 8.646, 11.326], [5.57, 1.291, 11.65], [8.207, 6.273, 7.219], [3.06, 4.377, 6.127], [7.349, 2.369, 6.815], [3.336, 2.928, 14.021], [10.042, 5.31, 23.739], [6.546, 8.117, 23.794], [6.804, 7.654, 18.483], [1.296, 9.268, 23.363], [10.044, 10.56, 23.74], [8.293, 4.017, 23.368], [6.722, 7.597, 16.579], [1.294, 7.798, 21.973], [1.293, 5.273, 21.781], [3.043, 5.31, 23.734], [2.713, 1.225, 15.057], [7.301, 4.002, 15.74], [3.044, 1.434, 22.264], [10.171, 3.864, 20.036], [8.296, 9.267, 23.368], [6.541, 2.867, 23.795], [6.543, 1.431, 22.27], [1.294, 4.018, 23.363], [8.292, 2.546, 21.981], [5.212, 4.237, 18.049], [3.045, 6.684, 22.265], [8.483, 5.068, 19.733], [4.803, 10.523, 21.782], [3.003, 6.212, 16.466], [3.045, 8.12, 23.79], [4.8, 5.274, 21.783], [4.795, 4.018, 23.365], [8.43, 6.28, 18.136], [3.106, 4.031, 19.564], [2.855, 7.782, 18.104], [8.295, 7.797, 21.979], [9.799, 3.087, 16.4], [1.243, 1.378, 18.065], [8.293, 5.27, 21.784], [10.053, 7.592, 18.345], [9.999, 2.528, 18.46], [1.373, 5.024, 19.713], [4.797, 7.798, 21.976], [10.042, 1.432, 22.267], [4.802, 6.966, 18.335], [4.446, 3.474, 15.506], [3.973, 8.44, 14.218], [8.568, 8.749, 19.028], [8.294, 10.521, 21.785], [8.089, 10.601, 19.613], [6.544, 5.308, 23.742], [10.041, 1.023, 20.088], [2.826, 9.041, 16.648], [0.928, 8.945, 18.745], [1.293, 10.523, 21.781], [0.548, 1.991, 14.985], [10.047, 8.119, 23.791], [4.747, 0.278, 19.588], [4.798, 9.268, 23.365], [1.292, 2.547, 21.974], [1.5, 0.13, 19.591], [8.504, 1.084, 18.003], [9.366, 8.635, 14.062], [1.249, 6.444, 18.265], [6.546, 6.681, 22.268], [4.795, 2.548, 21.975], [10.044, 6.682, 22.266], [6.545, 10.558, 23.744], [3.046, 10.56, 23.733], [1.05, 3.954, 17.981], [3.042, 2.87, 23.789], [10.294, 7.471, 16.344], [4.64, 5.347, 19.631], [3.063, 1.316, 20.185], [10.045, 2.869, 23.792], [6.241, 9.484, 19.114], [8.129, 3.519, 18.638], [6.614, 6.197, 20.079], [10.057, 6.457, 20.153], [5.108, 5.632, 16.116], [3.314, 9.398, 19.358], [7.205, 1.551, 11.851], [1.146, 8.896, 14.933], [8.233, 7.071, 14.96], [1.939, 7.197, 12.074], [0.928, 5.359, 16.227], [3.085, 2.864, 17.519], [9.498, 5.139, 14.805], [6.644, 2.414, 17.263], [10.404, 0.223, 15.334], [0.543, 5.198, 11.406], [4.631, 10.306, 15.534], [2.992, 6.508, 20.142], [8.24, 0.09, 14.253], [6.519, 1.312, 20.149], [4.65, 1.186, 17.786]]}, "notes_on_the_results": {"known_limit": "Where our DFT code holds a lanthanide's 4f shell in the core, it uses pslibrary's PAW files with an added f projector. That projector was set by agreement with VASP, so a repeat in VASP isn't wholly independent. "}, "run_times": ["melt and quench of 2 cells with the learned potential PET-MAD, 64 runs (164 atoms): 2,054 to 5,279 s each on 4 vCPUs (AMD EPYC, Intel Xeon).", "r²SCAN relaxation in VASP, 128 runs (164 atoms): 1,186 to 5,922 s each on 16 vCPUs (AMD EPYC, Intel Xeon).", "HSE06 single point in VASP, 4 runs (164 atoms): 1,214 to 2,394 s each on 16 vCPUs (AMD EPYC)."]}